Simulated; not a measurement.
{"step": "BHOH* → BOH* + H*", "face": "Mo(321)", "about": "Part of a network of reactions for the thermal atomic layer deposition of Mo on itself. The slab was cut from the crystal at rev-vdW-DF2's lattice (a = 3.149 Å), and is 8.2 Å thick, with its lowest 45% of atoms held. It has narrow (110) terraces, between close-packed steps. In rev-vdW-DF2's tests of this slab with Cl, CO and an adatom, a finer k-mesh than the energies' moved an energy of adsorption by up to 0.02 eV (0.9%), a wider cell (where the site was the same) by 0.010 eV (0.5%), and more held layers by 0.007 eV (0.4%), where the percentages are of those energies' mean size.", "method": "Plane-wave PAW DFT in our DFT code. rev-vdW-DF2 made the structures and vibrations, from starts that learned potentials proposed, and r²SCAN+rVV10, optB88-vdW and RPBE are single points on those structures. optB88-vdW is close kin to rev-vdW-DF2, so their agreement shows little, and RPBE has no dispersion, so it binds large fragments too weakly. A star marks what is adsorbed. Each fragment is alone in its cell on a clean face, where a film that grows is crowded and rough. Energies are electronic, with no zero-point energy unless they say so. The slab is Mo66, with its lowest 30 atoms held, in a cell of 1.11 nm² by 25 Å, with a dipole correction. Its k-mesh is 2×2 shifted for structures and 3×3 for energies, which are extrapolated from a Gaussian smearing of 0.2 eV. Each energy had a search for lower electronic states. rev-vdW-DF2's also tested for a magnet, and the other methods have spin only where it found one. Wavenumbers are with the slab held still, so by the reduced mass the stretch of a bond to one of its atoms is too low, by up to about half where that atom is much the lighter. Reactants and products are each at their lowest found, and apart, from runs that aren't among those timed here. Atoms count as bonded within 1.22 times the sum of their covalent radii plus 0.1 Å, and hollows of different stacking aren't told apart.", "search": "The learned potential PET-MAD began 18 scans and 40 guesses with the bonds half made, and refined the lowest, which it also tried at 24 other places. Another learned potential climbed from 32 copies of the lowest tops. DFT tried 3 of the lowest paths, and a lower one may exist. Moves between sites and conformers are taken to be faster than the step. One calculator jumped between all these structures, which is the likely cause of any warning on its trajectory's energy.", "known_errors": ["Against 15 barriers of small molecules on Ru, Rh, Ir and NiAl, derived from measurements (three are those of functionals that match molecular beams, one of them RPBE), the mean absolute error was 0.41 eV (46% of the mean size) in rev-vdW-DF2, 0.50 (55%) in r²SCAN+rVV10, 0.35 (39%) in optB88-vdW and 0.16 (18%) in RPBE. On average rev-vdW-DF2 put the 7 from the gas 0.56 eV (77%) too low, the 5 splittings on the surface 0.29 eV (31%) too low and the 3 recombinations 0.28 eV (22%) too high. In rev-vdW-DF2, 29 differences between them of over 0.2 eV (0.87 on average) were 58% off, and 86% had the right sign. So rev-vdW-DF2 missed our pass mark (0.2 eV and 25%, with differences under 50% off and 85% right in sign). RPBE met it. Trends between faces are barely tested. No measured case had a halogen, a precursor or a large ligand, or was on Mo or a silicide.", "A random 162 steps were searched again on PET-MAD alone, about three times as hard and from another seed. In rev-vdW-DF2 its top was over 0.1 eV lower (about 14% of a typical barrier) in 24, and that much higher in 11. Only 10 of the lower ones were converged saddles that lead to the products, and those were at most 0.5 eV lower.", "As a test of the program alone, VASP made r²SCAN+rVV10 single points on the same structures for 1099 steps of smaller fragments without spin. Its barriers differed from our DFT code's by a mean 0.004 eV (0.6% of their mean size), and by at most 0.03."], "outcome": "The top is a saddle that was converged on DFT's forces, with a negative curvature along its mode. DFT relaxations from its two sides gave the structures before and after it. Those could stop at 0.05 eV/Å, so either may be a shelf and no true minimum.", "top_above_the_reactants_eV": {"rev-vdW-DF2": 0.18, "r²SCAN+rVV10": 0.17, "optB88-vdW": 0.21, "RPBE": 0.17, "range": "0.04 eV, 22% of their mean size (0.04 eV without RPBE)"}, "reaction_energy_eV": {"rev-vdW-DF2": -0.31, "r²SCAN+rVV10": -0.36, "optB88-vdW": -0.32, "RPBE": -0.36, "range": "0.05 eV, 15% of their mean size (0.05 eV without RPBE)", "signs": "agree"}, "rates": {"about": "By transition-state theory, at kT/h over the highest in free energy of the top and the two sides, with no tunnelling, diffusion or count of equivalent paths. Where two fragments meet, a constant is per site, and is to be multiplied by both coverages. The adsorbate's atoms vibrate harmonically on a rigid slab, with imaginary modes and those under 50 cm⁻¹ raised to that, which understates the entropy of what is loosely bound.", "°C": [200, 300, 400], "forward": {"rev-vdW-DF2_zero_point_change_to_the_top_eV": -0.09, "rev-vdW-DF2_prefactor_over_the_top_at_300_°C_per_s": "8.8e+12", "log10_rate_constant_per_s": {"rev-vdW-DF2": [11.9, 12.1, 12.3], "r²SCAN+rVV10": [12.0, 12.2, 12.4], "optB88-vdW": [11.6, 11.9, 12.1], "RPBE": [12.0, 12.3, 12.4], "range": [0.4, 0.4, 0.3], "range_without_RPBE": [0.4, 0.3, 0.3]}}, "backward": {"rev-vdW-DF2_zero_point_change_to_the_top_eV": -0.04, "rev-vdW-DF2_prefactor_over_the_top_at_300_°C_per_s": "7.9e+12", "log10_rate_constant_per_s": {"rev-vdW-DF2": [8.1, 9.0, 9.6], "r²SCAN+rVV10": [7.6, 8.6, 9.2], "optB88-vdW": [7.7, 8.7, 9.3], "RPBE": [7.6, 8.6, 9.3], "range": [0.5, 0.4, 0.4], "range_without_RPBE": [0.5, 0.4, 0.4]}}}, "in_rev-vdW-DF2": {"apart": {"BHOH*": "B to 4 Mo; H to 1 Mo; O to 1 Mo", "BOH*": "B to 4 Mo; O to 1 Mo", "H*": "H to 2 Mo"}, "along_the_path": {"before": {"eV_against_the_top_on_the_structures_mesh": -0.18, "parting_B1–H2_Å": 1.33, "bonded": "B to 4 Mo; H to 1 Mo; O to 1 Mo"}, "top": {"eV_against_the_top_on_the_structures_mesh": 0.0, "parting_B1–H2_Å": 1.75, "bonded": "B to 4 Mo; H to 1 Mo; O to 1 Mo"}, "after": {"eV_against_the_top_on_the_structures_mesh": -0.24, "parting_B1–H2_Å": 2.66, "bonded": "B to 4 Mo; H to 3 Mo; O to 1 Mo"}}, "at_the_top": {"bonds_to_the_slab_Å": {"B1–Mo(s)": [2.24, 2.25, 2.49, 2.5], "H2–Mo(s)": [1.84], "O3–Mo(s)": [2.35]}, "own_bonds_Å": {"B1–O3": 1.45, "O3–H4": 0.98}, "bader_charge_e": -0.85, "bader_charges_e": {"B1": 0.31, "H2": -0.36, "O3": -1.37, "H4": 0.57}, "work_function_eV": {"clean": 4.45, "with_it": 4.22}, "d_band_centre_of_the_bonded_atoms_when_clean_eV": -0.2, "largest_move_of_a_slab_atom_Å": 0.12, "wavenumbers_cm-1": "567i 139 213 290 317 407 539 571 951 1011 1480 3565", "structure_Å": "B1 0.00 0.00 0.34; H2 0.83 1.47 0.77; O3 -0.43 -0.58 1.59; H4 0.32 -0.82 2.18; Mo(s) 0.89 -1.50 -1.43; Mo(s) -1.17 0.39 -1.53; Mo(s) 1.79 0.88 -0.68; Mo(s) -1.07 -2.24 0.06"}}, "run_times": ["a search for a fragment's poses with the learned potential PET-MAD (70 atoms): 112 s on 16 vCPUs (AMD EPYC).", "a search for a step's saddles with the learned potential PET-MAD (70 atoms): 275 s on 16 vCPUs (AMD EPYC).", "rev-vdW-DF2 search for a saddle and its ends in our DFT code, with the learned potential PET-MAD choosing the steps (70 atoms): 520 s on 16 vCPUs (AMD EPYC).", "rev-vdW-DF2 relaxation of a slab in our DFT code (66 atoms): 29 s on 16 vCPUs (AMD EPYC).", "rev-vdW-DF2 single point on a slab in our DFT code, with a search for lower electronic states, 3 runs (66 to 70 atoms): 16 to 300 s each on 16 vCPUs (AMD EPYC).", "r²SCAN+rVV10 single point on a slab in our DFT code, with a search for lower electronic states, 2 runs (66 to 70 atoms): 117 to 124 s each on 16 vCPUs (AMD EPYC).", "optB88-vdW single point on a slab in our DFT code, with a search for lower electronic states, 2 runs (66 to 70 atoms): 36 to 46 s each on 16 vCPUs (AMD EPYC).", "RPBE single point on a slab in our DFT code, with a search for lower electronic states, 2 runs (66 to 70 atoms): 34 s each on 16 vCPUs (AMD EPYC).", "searches for saddles and their ends with a learned potential, and not DFT (70 atoms): 22 s on one shared H100.", "rev-vdW-DF2 force constants of an adsorbate by finite differences in our DFT code (70 atoms): 342 s on 16 vCPUs (AMD EPYC)."]}